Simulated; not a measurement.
{"formula": "HfNiIr", "space_group": "P6_3/mmc", "property": "Mössbauer parameters", "of": {"nucleus": "193Ir"}, "method": {"name": "r²SCAN", "program": "dft", "known_error": "These runs use's own PAW data, which differ from the ground state's."}, "notes": ["Spin–orbit coupling is left out, which can move the gradients at and beside Hf and Ir. In our tests it moved some heavy elements' by next to nothing, and Bi's in Bi₂Se₃ by over half."], "structure": {"cell": {"a": 4.329, "c": 5.434}, "sites": [["Hf", "2c", "1/3", "2/3", 0.25], ["Ni", "2d", "1/3", "2/3", 0.75], ["Ir", "2a", 0, 0, 0]], "relaxed_in": "r²SCAN", "starting_structure": "a guess, made by putting other elements into another crystal's structure, and relaxing or resizing it with learned potentials"}, "values": {"sites": {"Ir": {"isomer_shift_mm_per_s": 0.98, "quadrupole_splitting_mm_per_s": -3.62, "Vzz_1e21_V_per_m2": -23.5, "asymmetry": 0, "Vzz_axis": "along c (towards a neighbouring Ir)"}}}, "ground_state": {"method": "r²SCAN", "program": "dft", "energy_above_hull_meV_per_atom": 2, "magnetic_order": "none"}, "notes_on_the_results": {"notes": ["The parameters are for atoms at rest. Velocities are for the γ ray of 73 keV. The splitting has the sign of eQVzz, for the ground level's tabulated quadrupole moment Q of +751 mb (Stone, IAEA, INDC(NDS)-0833, 2021).", "By Löwdin's projections in the DFT code, Ir's d orbitals hold 8.00 electrons, and dxy + dx²−y² − (dxz + dyz)/2 − dz² is +0.03, with z along the axis of Vzz. These counts move charge from anions to cations, so they compare only between sites with like neighbours, and to about 0.03 electron. A positive imbalance makes Vzz more positive, but uneven p orbitals, which aren't counted, often outweigh it.", "The isomer shift is against Ir metal, from the density at the nucleus by a straight line that is fitted to the measured shifts of 7 sites. So few sites make the known error itself unsure, and five of them are complex ions, which we calculated in salts of our own choice."]}, "run_times": {"this_property": ["r²SCAN single point with electric field gradients (6 atoms, 5,415 k-points): 63 s on 4 vCPUs (Intel Xeon).", "r²SCAN single point with electric field gradients on a coarser k-mesh as a check (6 atoms, 2,700 k-points): 52 s on 4 vCPUs (Intel Xeon).", "r²SCAN single point (6 atoms, 1,296 k-points): 18 s on 4 vCPUs (AMD EPYC).", "Together these used 8.9 vCPU-minutes."]}}